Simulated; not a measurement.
{"formula": "W2O4(PO4)", "space_group": "P2_12_12_1", "property": "relaxed structure and formation energy", "method": {"name": "r²SCAN+U (U = 3 eV on W)", "program": "dft", "known_error": "On oxides and halides with a U in our tests, it missed measured formation enthalpies by 0.03 eV per atom and volumes by 1% on average. Its competing phases and elements may have used any of our builds. Put on one zero, their energies agreed within 0.13 meV per atom in nine of ten, but about one magnetic run in fifty ended in another state."}, "notes": ["The values with spin–orbit coupling rest on a further run, with no atom moved and the spins started along c. All the others leave it out.", "The hull is built from a list of measured and predicted phases of these elements, in the same method. Most of those were relaxed by a learned potential and then loosely by DFT, which in a few left the potential's cell as it was.", "The energies of the metals with a U, and of O₂, F₂ and Cl₂, each have a shift that is fitted to measured formation enthalpies.", "The states at the Fermi level are averaged over about 0.1 eV.", "A label such as W1 counts that element's sites, in the structure's order.", "The formation energy is relative to W's fitted energy, black P (measured enthalpies usually start from red P or else from white P, which lies higher) and O₂'s fitted energy.", "Our list of phases has no other structure of this formula, so none was compared.", "The formation energy isn't corrected for spin–orbit coupling.", "The magnetic orders were compared without spin–orbit coupling, which is strong on W, and can change which is lowest.", "r²SCAN+U can choose the wrong magnetic order, or give one to a crystal that really has none.", "A U can give moments to a compound with one d electron that really has none, as it does the metal SrVO₃, and VO₂, whose ions really pair."], "caution": "Some of these results are doubtful; see the notes after them.", "structure": {"cell": {"a": 5.296, "b": 6.606, "c": 17.438}, "sites": [["W", "4a", 0.2423, 0.0884, 0.4556], ["W", "4a", 0.2442, 0.7467, 0.6274], ["P", "4a", 0.2333, 0.4497, 0.312], ["O", "4a", 0.0233, 0.5617, 0.5874], ["O", "4a", 0.0235, 0.0529, 0.1789], ["O", "4a", 0.018, 0.9011, 0.4025], ["O", "4a", 0.0351, 0.7311, 0.0047], ["O", "4a", 0.052, 0.408, 0.8341], ["O", "4a", 0.2332, 0.6093, 0.7281], ["O", "4a", 0.2424, 0.2589, 0.3615], ["O", "4a", 0.2458, 0.9088, 0.5412]], "relaxed_in": "r²SCAN+U (U = 3 eV on W)", "before_relaxation": {"source": "a measured one from the Crystallography Open Database", "space_group": "P2_12_12_1", "cell": {"a": 5.285, "b": 6.569, "c": 17.351}, "sites": [["W", "4a", 0.2425, 0.0881, 0.4552], ["W", "4a", 0.244, 0.7478, 0.6276], ["P", "4a", 0.235, 0.4476, 0.313], ["O", "4a", 0.008, 0.562, 0.5889], ["O", "4a", 0.014, 0.056, 0.181], ["O", "4a", 0.015, 0.898, 0.4037], ["O", "4a", 0.033, 0.738, 0.007], ["O", "4a", 0.053, 0.414, 0.8332], ["O", "4a", 0.239, 0.617, 0.729], ["O", "4a", 0.243, 0.255, 0.3605], ["O", "4a", 0.249, 0.908, 0.5322]]}}, "values": {"formation_energy_eV_per_atom": -2.293, "energy_above_hull_meV_per_atom": 0, "band_gap_eV": 0.0, "states_at_fermi_level_per_eV_per_atom": 0.07, "unenhanced_sommerfeld_coefficient_mJ_per_K2_per_mol_of_atoms": 0.15, "density_g_per_cm3": 5.73, "volume_Å3_per_atom": 13.87, "magnetic_order": "ferromagnetic", "kind_of_order_is_decided_in_this_method": false, "net_moment_μB_per_formula_unit": 1.0, "band_gap_with_spin_orbit_eV": 0.0, "states_at_fermi_level_with_spin_orbit_per_eV_per_atom": 0.07, "dimensions_of_bonding": 3, "is_polar": false, "nearest_neighbours_Å": {"P–O": 1.52, "W–O": 1.82}, "neighbours": {"W1 and W2": "6 O at 1.82 to 2.02 Å [WO₆ octahedron, uneven bonds, angles 86 to 95°]", "P": "4 O (2 at 1.52 and 2 at 1.53 Å)", "O1, O3, O4 and O8": "2 W at 1.82 to 1.95 Å (164 to 177° apart)", "O2, O5, O6 and O7": "1 P at 1.52 to 1.53 Å and 1 W at 1.98 to 2.02 Å (P–O–W 152 to 173°)"}, "shortest_distances_of_other_pairs_Å": {"W–W": 3.74}, "lowest_mixture_of_other_formulas": [{"formula": "W5O11(PO4)2", "space_group": "P2_1", "share_of_atoms": 0.788, "formation_energy_eV_per_atom": -2.281, "structure_is_from": "the Materials Project"}, {"formula": "WO(PO4)", "space_group": "P2_12_12_1", "share_of_atoms": 0.212, "formation_energy_eV_per_atom": -2.329, "structure_is_from": "the Materials Project"}], "energy_above_that_mixture_meV_per_atom": -2}, "measured": ["Measured at an unlisted temperature: a = 5.285 Å, b = 6.569 Å and c = 17.351 Å (Giroult et al., Acta Crystallographica B, 1981; COD 1001209). The relaxed volume is 1.3% larger. In the measured cell, the relaxed fractional coordinates put every atom within 0.16 Å of its measured place.", "Measured: volume 13.69 Å³/atom (diffraction)."], "notes_on_the_results": {"notes": ["DFT reaches this structure both by itself and after a learned potential has taken the relaxation's first steps. Its relaxation looked for no distortion of lower symmetry, except any that an order of spins or orbitals brings. A separate calculation of its harmonic phonons, in the same method, gave an imaginary mode. That may mean that the crystal would distort at 0 K, but in a metal or a magnet it can also be only an error of that calculation. These values are for the structure as given.", "Through its 6 O, W1 shares corners with 5 W (W–O–W 164 to 177°) and 1 P. Through its 6 O, W2 shares corners with 3 W (W–O–W 164 to 177°) and 3 P. Through its 4 O, P shares corners with 4 W.", "The relaxed crystal is itself among the listed phases, one from the Materials Project, and the Materials Project or the COD lists a sample in its space group.", "The magnetic order is undecided, since the lowest states are too close to rank with confidence.", "Occupations of the d shells' natural orbitals, out of 1 for each spin, with U = 3 eV on W: W1, majority 0.54, 0.52, 0.49, 0.36, 0.35 and minority 0.35, 0.34, 0.25, 0.23 × 2; W2, majority 0.45, 0.44, 0.40, 0.36 × 2 and minority 0.36 × 2, 0.28 × 3.", "The electrons with a U may settle in several states, and this is the lowest that a search found in this cell.", "Its Fermi level lies about 1.1 eV above a gap of about 1.4 eV, with 4 electrons between them for every 44 atoms.", "The crystal comes out as a metal with its U, which suits insulators: a U favours moments, and an order of charges or orbitals that would open a gap can be missed."]}, "run_times": {"relaxation_and_ground_state": ["The learned potential PET-MAD, first guess at the structure, which DFT may not use (44 atoms): 18 s on 4 vCPUs (Intel Xeon).", "r²SCAN+U single point, 16 runs (spin-polarised): from 56 s (44 atoms, 18 k-points) to 18 min (44 atoms, 60 k-points, light settings) on 16 vCPUs (AMD EPYC), summing to 97 min.", "r²SCAN+U single point, 11 runs (spin-polarised): from 4.1 min (44 atoms, 60 k-points, light settings) to 30 min (88 atoms, 84 k-points) on 32 vCPUs, summing to 84 min.", "r²SCAN+U search for the lowest filling of the orbitals, 3 runs (44 atoms, 9 k-points, spin-polarised, light settings): 56 s to 28 min each on 4 vCPUs, summing to 51 min.", "r²SCAN+U single point, 28 runs: from 23 s (44 atoms, 60 k-points, light settings) to 7.6 min (88 atoms, 32 k-points, spin-polarised, light settings) on 16 vCPUs (AMD EPYC), summing to 65 min.", "r²SCAN+U single point, 5 runs (44 atoms, 12 k-points, spin-polarised, light settings): 48 s to 3.3 min each on 4 vCPUs (AMD EPYC), summing to 6.8 min.", "r²SCAN+U relaxation, 4 runs (spin-polarised): from 1.9 min (44 atoms, 24 k-points, 9 steps) to 37 min (88 atoms, 40 k-points, 12 steps) on 16 vCPUs (AMD EPYC), summing to 56 min.", "r²SCAN+U relaxation (88 atoms, 84 k-points, spin-polarised, 8 steps): 14 min on 32 vCPUs (AMD EPYC).", "r²SCAN+U single point, with its SCF unconverged, 11 runs (44 atoms, 60 k-points, spin-polarised, light settings): 6.8 to 17 min each on 16 vCPUs (AMD EPYC), summing to 1.7 h.", "r²SCAN+U single point with band energies, 2 runs (44 atoms, 168 k-points, spin-polarised): 1.7 min (bands at 25 k-points) and 6.3 min (bands at 102 k-points) on 16 vCPUs.", "r²SCAN+U single point with density of states (44 atoms, 36 k-points, 288-point k-mesh for the density of states, spin-polarised): 2.3 min on 16 vCPUs (AMD EPYC).", "r²SCAN+U+SOC single point with density of states (44 atoms, 36 k-points, 288-point k-mesh for the density of states): 30 min on 16 vCPUs (AMD EPYC).", "Together these used 153 vCPU-hours."]}}